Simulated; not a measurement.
{"formula": "Bi2W2O9", "space_group": "Pbcn", "property": "large polarons", "method": {"name": "r²SCAN, by Fröhlich's model and Feynman's solution of it, from the band masses, the Born charges and the vibrations at Γ", "program": "dft", "known_error": "In our tests on six simple semiconductors and halides, the electrons' coupling lay within 20% of the value that follows from measurements in five (listed by Devreese, arXiv:cond-mat/0004497) and was half of it in CuCl (whose measured phonon we took from memory), and holes, edges of d or f bands and compounds of Pb, Bi or Po weren't tested."}, "notes": ["Spin–orbit coupling is left out. Where an edge is made of the levels of Bi or W, other than s levels, it can change that carrier's mass severalfold, and the other values change with the mass.", "Masses are in electron masses, at the polar phonons' energy from each band edge, and α is the Fröhlich coupling. The model leaves out short-range forces, which can trap a carrier whatever its α.", "Here k is in the reciprocal vectors of the cell that is given."], "caution": "Some of these results are doubtful; see the notes after them.", "values": {"electron_frohlich_coupling": null, "electron_polaron_binding_meV": null, "electron_polaron_mass_m_e": null, "hole_frohlich_coupling": 4.12, "hole_polaron_binding_meV": 244, "hole_polaron_mass_m_e": 8.8, "mean_longitudinal_polar_phonon_meV": 56}, "structure": {"cell": {"a": 23.836, "b": 5.436, "c": 5.458}, "sites": [["Bi", "8d", 0.1963, 0.2282, 0.1342], ["W", "8d", 0.0764, 0.2543, 0.6666], ["O", "4c", 0, 0.6911, 0.25], ["O", "8d", 0.0655, 0.0424, 0.4254], ["O", "8d", 0.0879, 0.4694, 0.9937], ["O", "8d", 0.1515, 0.1809, 0.7268], ["O", "8d", 0.2498, 0.012, 0.4141]], "relaxed_in": "r²SCAN", "starting_structure": "a measured one from the Crystallography Open Database"}, "ground_state": {"method": "r²SCAN", "program": "dft", "energy_above_hull_meV_per_atom": 0, "magnetic_order": "none"}, "notes_on_the_results": {"notes": ["ε∞ is 5.58 and ε₀ is 40.4, and 1/ε∞ − 1/ε₀, as a mean over directions, is 0.154. The longitudinal polar modes that screen most lie between 12 and 115 meV. One mean stands for them only roughly.", "Electrons, at a point near k = (0, 0.13, 0): by our interpolation, one of their bands is flat, or curves the other way, in some direction, so no mass is given, and the model isn't applied.", "Holes, at a point near k = (0, 0, 0.2): the conductivity mass is 3.2, and α uses ⟨√m⟩² = 2.5. Summed over the polar modes, α is 4.12, and with a mean phonon of 56 meV the length √(ħ/2mω) is 5.2 Å. The polaron is bound by 244 meV, and its mass is 8.8. So heavy a carrier, with so short a length, may really be a small polaron, which this model doesn't describe.", "Each band within 0.12 eV of an edge is calculated out to 0.4 Å⁻¹ from it, and interpolated smoothly between the calculated directions. The conductivity mass is from the carriers' mean squared speed in those bands, by Boltzmann's weights. Their kT is set to two fifths of the phonons' energy, so that a parabolic band's current would be carried at that energy.", "For the coupling and the range of masses, a band is taken as a parabola in each direction, which understates α and the polaron's mass where it flattens further out. Where it doesn't reach the phonons' energy, the parabola is fitted where it comes nearest to that, and is rough. In the coupling, a split-off band counts by its Boltzmann factor at 300 K, or is left out if it's over 0.04 eV away and flat in some direction. A polaron's mass is the conductivity mass times the factor that Feynman's whole solution gives for the ellipsoid that best fits its band.", "The remaining notes are on the crystal's structure and ground state.", "The crystal's relaxation began in space group Pna2_1 with 52 atoms in the primitive cell, and ended within 0.03 Å of the higher symmetry of space group Pbcn.", "Without spin–orbit coupling, a wide gap in r²SCAN of an oxide of Bi is typically within about 10% of the measured edge of absorption."]}, "run_times": {"this_property": ["r²SCAN DFPT Γ-point phonons, permittivity and Born charges with their ground state (52 atoms, 24 k-points, further k-points of its own for the field's response): 12 min on 16 vCPUs (AMD EPYC).", "r²SCAN single point with band energies, 5 runs (52 atoms, 18 k-points): from 20 s (bands at 1 k-point) to 7.7 min (bands at 169 k-points) on 16 vCPUs, summing to 12 min.", "Together these used 6.4 vCPU-hours."]}}